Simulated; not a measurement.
{"formula": "Ba8Pd2Pt", "space_group": "C2/m", "property": "plasma frequency and Fermi velocity", "method": {"name": "r²SCAN", "program": "The DFT code and BoltzTraP2 26.3.1", "known_error": "In our tests on 28 metals, its plasma frequencies missed the measured ones by 13% in the median and were mostly too high, most of all in the magnets Fe and FeSn, at 1.7 and 2.6 times the measured."}, "notes": ["BoltzTraP2 interpolated the bands from 2380 irreducible k-points. The sums over the Fermi surface are at 300 K, without spin–orbit coupling. The plasma frequency is Drude's, unscreened. All electrons are taken to have one mean free path λ, which isn't calculated. Correlations that make electrons heavier are left out."], "values": {"plasma_frequency_eV": 1.84, "rms_fermi_velocity_1e5_m_per_s": 3.05, "resistivity_times_mean_free_path_1e-16_ohm_m2": 46.8, "lowest_plasma_frequency_eV": 1.53, "highest_plasma_frequency_eV": 2.22, "resistivity_times_mean_free_path_along_best_axis_1e-16_ohm_m2": 32.8, "resistivity_times_mean_free_path_along_worst_axis_1e-16_ohm_m2": 67.2}, "structure": {"cell": {"a": 13.992, "b": 9.958, "c": 7.792, "beta": 107.41}, "sites": [["Ba", "4i", 0.1391, 0, 0.7576], ["Ba", "4i", 0.4184, 0, 0.2468], ["Ba", "8j", 0.1417, 0.2083, 0.2606], ["Pd", "4i", 0.3052, 0, 0.5387], ["Pt", "2a", 0, 0, 0]], "relaxed_in": "r²SCAN", "starting_structure": "a calculated one from the Alexandria database"}, "ground_state": {"method": "r²SCAN", "program": "dft", "energy_above_hull_meV_per_atom": 37, "magnetic_order": "none"}, "notes_on_the_results": {"notes": ["The plasma frequency is 2.22 eV at 9° from c, 1.70 along b and 1.53 at 9° from the normal to the bc plane, with a root mean square of 1.84. On their own k-mesh, these sums have 0.65 states per eV and atom at the Fermi level.", "The resistivity times λ is 32.8 × 10⁻¹⁶ Ω m² at 10° from c, 53.5 along b and 67.2 at 10° from the normal to the bc plane, with a harmonic mean of 46.8."]}, "run_times": {"this_property": ["r²SCAN single point with band energies, 10 runs (11 atoms, 105 k-points): from 16 s (bands at 46 k-points) to 81 s (bands at 1,190 k-points) on 16 vCPUs (AMD EPYC), summing to 8.2 min.", "BoltzTraP2, band interpolation and Boltzmann transport, 5 runs (11 atoms, 8 bands): from 2 s (46 irreducible k-points) to 29 s (2,380 irreducible k-points) on 4 vCPUs (AMD EPYC), summing to 41 s.", "Together these used 2.2 vCPU-hours."]}}